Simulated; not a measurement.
{"formula": "Ag3RhCl6", "space_group": "P2_1/c", "property": "effective masses", "method": {"name": "r²SCAN without spin–orbit coupling or phonons, as the bare bands' conductivity masses, averaged over each edge's carriers at 300 K", "program": "The DFT code and BoltzTraP2 26.3.1", "known_error": "We have no test on the edges of a gap that may lie between d levels, whose masses depend strongly on the functional."}, "notes": ["A carrier's mass is the harmonic mean over directions.", "The distance to the next band is the least at one k-point, among the states within 0.1 eV of the edge.", "Coordinates of k are in the reciprocal axes of the conventional cell.", "The remaining notes are on the crystal's structure and ground state.", "r²SCAN puts Cu's and Ag's filled d levels too high, so such a compound's gap is typically 1 to 2 eV too narrow, and can close."], "caution": "Some of these results are doubtful; see the notes after them.", "values": {"electron_mass_mₑ": 2.0, "electron_masses_by_direction_mₑ": {"along b": 1.3, "at 8° from the normal to the bc plane": 2.0, "at 8° from c": 4.0}, "electron_density_of_states_mass_mₑ": 3.4, "effective_density_of_conduction_states_at_300_K_per_cm3": 1.6e+20, "conduction_bottom_at": "near k = (0.08, 0, −0.28)", "distance_to_the_next_conduction_band_eV": 0.0, "hole_mass_mₑ": 2.0, "hole_masses_by_direction_mₑ": {"at 5° from c": 1.5, "along b": 1.8, "at 5° from the normal to the bc plane": 3.4}, "hole_density_of_states_mass_mₑ": 2.0, "effective_density_of_valence_states_at_300_K_per_cm3": 7e+19, "valence_top_at": "Γ", "distance_to_the_next_valence_band_eV": 0.18}, "structure": {"cell": {"a": 6.543, "b": 6.718, "c": 11.736, "beta": 124.37}, "sites": [["Ag", "2a", 0, 0, 0], ["Ag", "4e", 0.2677, 0.0754, 0.742], ["Rh", "2d", 0.5, 0, 0.5], ["Cl", "4e", 0.1453, 0.058, 0.2752], ["Cl", "4e", 0.2645, 0.6732, 0.0622], ["Cl", "4e", 0.4156, 0.2022, 0.0735]], "relaxed_in": "r²SCAN", "starting_structure": "a calculated one from the Alexandria database"}, "ground_state": {"method": "r²SCAN", "program": "dft", "energy_above_hull_meV_per_atom": 14, "magnetic_order": "none"}, "notes_on_the_results": {"notes": ["The conduction band comes within 0.02 eV of its bottom at Γ too.", "The gap of these bands, 1.37 eV, is well under HSE06's with spin–orbit coupling, 2.51, but HSE06 can overstate the gaps of such compounds, so either may be the nearer."]}, "run_times": {"this_property": ["r²SCAN single point with band energies, 6 runs (20 atoms, 24 k-points): from 13 s (bands at 44 k-points) to 55 s (bands at 91 k-points) on 16 vCPUs, summing to 3.4 min.", "r²SCAN single point with band energies (20 atoms, 24 k-points, bands at 1 k-point): 20 s on 4 vCPUs (Intel Xeon).", "BoltzTraP2, band interpolation and Boltzmann transport (20 atoms, 10 bands, 645 irreducible k-points): 23 s on 4 vCPUs (Intel Xeon).", "Together these used 57 vCPU-minutes."]}}